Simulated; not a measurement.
{"material": "amorphous AlLaO₃ on Ga₂AsSb", "family": "amorphous insulators on silicon, germanium and other cubic channels", "design": {"channel": "Ga2AsSb", "host": "La", "guest": "Al", "share": 0.5, "nitrogen": 0}, "what": "one periodic stack of amorphous AlLaO₃ and Ga₂AsSb(001), with two interfaces", "formula": "Al29Ga48La29As20O99Sb20", "method": "A stack is periodic, with two abrupt interfaces on Ga₂AsSb(001), and has no native oxide, interlayer, hydrogen or fixed charge. Both of the channel's faces end in Ga. The insulator has just enough extra anions to take the electrons of the faces' cut bonds. The channel is an unstrained, ordered cell of eight atoms, and not a random alloy. The insulator was melted and quenched between the faces by the learned potential PET-MAD, with every mass set to 25 u, under restraints that keep the channel whole, its back bonds free of anions, the anions apart and the film unpolarised. Then r²SCAN relaxed it for up to about eight steps at one k-point, with the channel's inner planes held, and lined up the two sides by the potentials at their atoms. The insulator's edges are medians over 6 cells of the glass alone, which PET-MAD quenched and r²SCAN relaxed. They are from PBE0 with 1/ε∞ of exact exchange, in one snapshot of PET-MAD's zero-point and 300 K vibrations. The channel's edges are HSE06's at r²SCAN's lattice, with the valence edge raised as spin–orbit coupling raises r²SCAN's. The code is our DFT code, but for the channel's lattice and spin–orbit shift and the glass's ε∞, which are VASP's.", "check_against_measurements": {"summary": "This method failed its check, against internal photoemission from one group on 12 channels and photoemission from seven groups on silicon. Between channels, a change in the insulator's conduction edge over the channel's valence edge was 0.68 eV off (root mean square), where 0.5 was allowed and predicting no change gives 0.70. A change of insulator was 0.69 eV off for electrons, against 0.64, and 0.87 for holes, against 0.92. Without silica, both were about twice as far off as predicting no change. Against internal photoemission, the conduction edges of insulators other than silica lay 0.5 eV too low on silicon, on average, and 0.5 eV too high on germanium. Barriers for holes were 0.7 eV too high on average, and Al₂O₃'s and HfO₂'s on silicon 0.9 to 2.3 eV too high. Nine of the alloy channels weren't compared, SiGe among them. The channel's gap, which the barrier for electrons subtracts, is unchecked, as are the density, the permittivity and the bonds.", "properties": {}}, "caveats": ["The potential feels no long-range field, and it sets where the ions near the interface end up, and so the interface's dipole. Melting eight pairs again in r²SCAN moved their mean barriers by up to 0.7 eV, and the standard errors leave that out.", "A stack has a gap if r²SCAN gives it over 0.3 eV at its one k-point. The others are averaged in, and the mean is unsound if they are the majority.", "By our own rule, a cell is partly crystallised if its cations' strongest Bragg peak is over half a perfect crystal's. Glassy ones have 0.15 to 0.4 of it, and some lie between.", "The hybrid's gaps of these glasses can miss those of real films by about 2 eV either way. Silica's is 9.9 eV against a measured 8.9 (Afanas'ev and Stesmans, 2000)."], "this_stack": {"electron_barrier_ev": 2.556, "hole_barrier_ev": 3.181, "r2scan_gap_at_one_k_point_ev": 1.341}, "mean_of_all_stacks": {"electron_barrier_ev": 2.768, "hole_barrier_ev": 2.972, "percent_with_a_gap": 90.0}, "partly_crystallised": false, "strongest_bragg_peak_of_the_cations": 0.167, "mean_atom_of_the_channel_faces": {"bonds_to_insulator_anions": 2.0, "bonds_to_insulator_cations": 0.062, "bonds_along_the_face": 0.0, "share_with_under_four_bonds": 0.0}, "largest_force_left_ev_angstrom": 0.021, "quench_ps": 13.8, "structure_from_learned_potential": {"lattice_angstrom": [[11.814, 0.0, 0.0], [0.0, 11.814, 0.0], [0.0, 0.0, 33.753]], "sites_fractional": [["Ga", 0.0501, 0.0307, 0.4353], ["Ga", 0.2538, 0.2599, 0.4274], ["Ga", 0.0276, 0.5088, 0.4372], ["Ga", 0.2112, 0.7348, 0.4476], ["Ga", 0.5206, 0.0135, 0.4359], ["Ga", 0.7178, 0.2324, 0.431], ["Ga", 0.4603, 0.4422, 0.4423], ["Ga", 0.749, 0.7957, 0.4465], ["As", 0.1244, 0.3806, 0.3902], ["Sb", 0.384, 0.125, 0.3897], ["As", 0.1289, 0.8713, 0.3962], ["Sb", 0.3746, 0.6267, 0.4043], ["As", 0.6089, 0.3693, 0.392], ["Sb", 0.8817, 0.1248, 0.3954], ["As", 0.6313, 0.8816, 0.3943], ["Sb", 0.8699, 0.6335, 0.3999], ["Ga", 0.0081, 0.2508, 0.3492], ["Ga", 0.2422, 0.9976, 0.3505], ["Ga", 0.0059, 0.7489, 0.3519], ["Ga", 0.2482, 0.5098, 0.3515], ["Ga", 0.5098, 0.2491, 0.3462], ["Ga", 0.7463, 0.0019, 0.3501], ["Ga", 0.5077, 0.7469, 0.3536], ["Ga", 0.7399, 0.502, 0.3526], ["As", 0.125, 0.125, 0.3062], ["Sb", 0.375, 0.375, 0.3062], ["As", 0.125, 0.625, 0.3062], ["Sb", 0.375, 0.875, 0.3062], ["As", 0.625, 0.125, 0.3062], ["Sb", 0.875, 0.375, 0.3062], ["As", 0.625, 0.625, 0.3062], ["Sb", 0.875, 0.875, 0.3062], ["Ga", 0.0087, 0.0, 0.2625], ["Ga", 0.2413, 0.25, 0.2625], ["Ga", 0.0087, 0.5, 0.2625], ["Ga", 0.2413, 0.75, 0.2625], ["Ga", 0.5087, 0.0, 0.2625], ["Ga", 0.7413, 0.25, 0.2625], ["Ga", 0.5087, 0.5, 0.2625], ["Ga", 0.7413, 0.75, 0.2625], ["As", 0.125, 0.375, 0.2187], ["Sb", 0.375, 0.125, 0.2187], ["As", 0.125, 0.875, 0.2187], ["Sb", 0.375, 0.625, 0.2187], ["As", 0.625, 0.375, 0.2187], ["Sb", 0.875, 0.125, 0.2187], ["As", 0.625, 0.875, 0.2187], ["Sb", 0.875, 0.625, 0.2187], ["Ga", 0.0087, 0.25, 0.175], ["Ga", 0.2413, 0.0, 0.175], ["Ga", 0.0087, 0.75, 0.175], ["Ga", 0.2413, 0.5, 0.175], ["Ga", 0.5087, 0.25, 0.175], ["Ga", 0.7413, 0.0, 0.175], ["Ga", 0.5087, 0.75, 0.175], ["Ga", 0.7413, 0.5, 0.175], ["As", 0.125, 0.125, 0.1312], ["Sb", 0.375, 0.375, 0.1312], ["As", 0.125, 0.625, 0.1312], ["Sb", 0.375, 0.875, 0.1312], ["As", 0.625, 0.125, 0.1312], ["Sb", 0.875, 0.375, 0.1312], ["As", 0.625, 0.625, 0.1312], ["Sb", 0.875, 0.875, 0.1312], ["Ga", 0.0118, 0.0006, 0.0881], ["Ga", 0.2355, 0.2574, 0.085], ["Ga", 0.0111, 0.502, 0.0878], ["Ga", 0.2446, 0.7451, 0.0891], ["Ga", 0.5035, 0.0065, 0.0851], ["Ga", 0.7405, 0.2506, 0.0879], ["Ga", 0.5073, 0.504, 0.0871], ["Ga", 0.7386, 0.7534, 0.0869], ["As", 0.125, 0.3931, 0.0388], ["Sb", 0.3669, 0.1362, 0.0389], ["As", 0.1363, 0.8758, 0.0469], ["Sb", 0.3781, 0.6335, 0.0414], ["As", 0.6318, 0.387, 0.0445], ["Sb", 0.8823, 0.1317, 0.0442], ["As", 0.6241, 0.8781, 0.0419], ["Sb", 0.8882, 0.6384, 0.046], ["Ga", 0.9723, 0.3005, 0.0003], ["Ga", 0.2671, 0.9661, 0.9986], ["Ga", 0.0349, 0.7465, 0.0012], ["Ga", 0.2308, 0.5381, 0.9932], ["Ga", 0.5281, 0.2535, 0.0016], ["Ga", 0.7267, 0.0226, 0.0032], ["Ga", 0.4779, 0.7925, 0.9972], ["Ga", 0.7692, 0.5088, 0.0025], ["O", 0.8242, 0.6232, 0.8656], ["La", 0.9261, 0.2909, 0.5269], ["O", 0.7111, 0.5798, 0.7017], ["O", 0.999, 0.6067, 0.8035], ["La", 0.7444, 0.2635, 0.9381], ["Al", 0.9691, 0.6132, 0.8547], ["O", 0.7553, 0.4659, 0.5335], ["O", 0.2664, 0.2951, 0.6822], ["O", 0.5985, 0.905, 0.9162], ["La", 0.7982, 0.8331, 0.5982], ["O", 0.8938, 0.3725, 0.7496], ["La", 0.4776, 0.0736, 0.932], ["O", 0.3407, 0.5379, 0.6218], ["O", 0.3217, 0.9626, 0.7997], ["O", 0.0203, 0.6807, 0.7246], ["Al", 0.8952, 0.9774, 0.5104], ["O", 0.6992, 0.4268, 0.9088], ["Al", 0.19, 0.9179, 0.7754], ["Al", 0.1566, 0.1123, 0.5024], ["La", 0.5431, 0.5197, 0.936], ["O", 0.7683, 0.3145, 0.4735], ["Al", 0.6344, 0.1193, 0.7668], ["O", 0.1082, 0.2254, 0.7398], ["O", 0.6469, 0.97, 0.7538], ["La", 0.9109, 0.1837, 0.754], ["O", 0.044, 0.1949, 0.6224], ["Al", 0.7557, 0.7028, 0.6781], ["O", 0.9313, 0.6881, 0.5612], ["O", 0.3849, 0.0784, 0.8747], ["O", 0.1224, 0.24, 0.5249], ["Al", 0.2931, 0.4742, 0.8974], ["Al", 0.2105, 0.1776, 0.7064], ["La", 0.0656, 0.8094, 0.6765], ["O", 0.2345, 0.8685, 0.7286], ["O", 0.38, 0.4582, 0.8016], ["O", 0.0538, 0.2652, 0.8156], ["Al", 0.5135, 0.788, 0.9044], ["Al", 0.1449, 0.1806, 0.7887], ["O", 0.4426, 0.4564, 0.7146], ["O", 0.3028, 0.4909, 0.9483], ["O", 0.5237, 0.2884, 0.9479], ["O", 0.833, 0.2617, 0.8711], ["O", 0.918, 0.4058, 0.6604], ["O", 0.395, 0.8306, 0.8749], ["Al", 0.9951, 0.7288, 0.773], ["La", 0.8186, 0.7295, 0.9204], ["O", 0.3361, 0.1099, 0.7255], ["O", 0.1567, 0.0635, 0.679], ["O", 0.9388, 0.9223, 0.5563], ["Al", 0.5815, 0.9057, 0.7106], ["O", 0.5029, 0.1354, 0.7895], ["La", 0.2034, 0.3272, 0.6187], ["O", 0.2049, 0.4787, 0.7514], ["O", 0.6172, 0.2642, 0.5303], ["O", 0.5973, 0.4024, 0.6568], ["O", 0.223, 0.8149, 0.4945], ["O", 0.6255, 0.1209, 0.4587], ["O", 0.692, 0.6886, 0.4813], ["La", 0.994, 0.9225, 0.843], ["Al", 0.5944, 0.0526, 0.6347], ["O", 0.1656, 0.1415, 0.4504], ["O", 0.4771, 0.7191, 0.9492], ["La", 0.525, 0.5861, 0.6614], ["O", 0.7539, 0.1298, 0.8003], ["La", 0.038, 0.2664, 0.8857], ["La", 0.7454, 0.3914, 0.7056], ["O", 0.3659, 0.6566, 0.7597], ["Al", 0.8427, 0.0424, 0.67], ["O", 0.4629, 0.8196, 0.7065], ["O", 0.1018, 0.038, 0.7863], ["O", 0.989, 0.225, 0.953], ["O", 0.0085, 0.0713, 0.8882], ["La", 0.5352, 0.6592, 0.5241], ["O", 0.0827, 0.4388, 0.5705], ["O", 0.6635, 0.7098, 0.6373], ["La", 0.4303, 0.2912, 0.8402], ["O", 0.3271, 0.1439, 0.6233], ["O", 0.4319, 0.9259, 0.4654], ["La", 0.4688, 0.2686, 0.6887], ["Al", 0.3383, 0.9085, 0.5037], ["Al", 0.9191, 0.2707, 0.6364], ["O", 0.0323, 0.0241, 0.4919], ["La", 0.1911, 0.7678, 0.9116], ["O", 0.6681, 0.1091, 0.888], ["O", 0.5679, 0.1925, 0.6198], ["O", 0.0182, 0.7334, 0.8801], ["O", 0.127, 0.7001, 0.6155], ["Al", 0.3354, 0.757, 0.7227], ["O", 0.857, 0.0074, 0.7209], ["O", 0.3439, 0.5657, 0.5344], ["O", 0.8901, 0.7203, 0.6544], ["O", 0.7889, 0.0096, 0.9524], ["O", 0.7101, 0.6039, 0.9652], ["O", 0.9875, 0.4491, 0.4871], ["O", 0.8222, 0.896, 0.8821], ["Al", 0.7191, 0.1891, 0.8467], ["La", 0.8617, 0.6134, 0.5046], ["O", 0.7133, 0.8229, 0.7073], ["O", 0.5364, 0.0246, 0.682], ["O", 0.6269, 0.3023, 0.8368], ["O", 0.2756, 0.7016, 0.6785], ["La", 0.9749, 0.5525, 0.6105], ["O", 0.9949, 0.468, 0.8658], ["O", 0.8771, 0.8251, 0.7765], ["O", 0.8564, 0.1906, 0.6747], ["Al", 0.6655, 0.3852, 0.5018], ["O", 0.2495, 0.5972, 0.8696], ["Al", 0.2266, 0.6122, 0.6414], ["O", 0.1424, 0.658, 0.9753], ["La", 0.6585, 0.3592, 0.5934], ["O", 0.8096, 0.0998, 0.5165], ["Al", 0.3523, 0.5058, 0.7519], ["O", 0.4097, 0.9256, 0.9791], ["O", 0.5535, 0.4688, 0.4851], ["O", 0.8489, 0.3014, 0.5918], ["O", 0.3506, 0.3512, 0.5702], ["O", 0.4191, 0.8392, 0.5407], ["O", 0.5678, 0.6696, 0.8795], ["O", 0.1299, 0.505, 0.6545], ["O", 0.8507, 0.8698, 0.4779], ["O", 0.968, 0.8155, 0.9586], ["O", 0.1874, 0.9556, 0.9529], ["O", 0.1611, 0.9435, 0.6127], ["Al", 0.323, 0.9546, 0.8545], ["La", 0.0442, 0.4779, 0.7169], ["La", 0.4202, 0.6322, 0.8345], ["La", 0.1501, 0.4549, 0.8175], ["O", 0.271, 0.0352, 0.5227], ["O", 0.3328, 0.3592, 0.4612], ["La", 0.7713, 0.4439, 0.8489], ["O", 0.7327, 0.002, 0.6377], ["O", 0.5692, 0.0391, 0.5355], ["O", 0.8487, 0.3855, 0.9828], ["La", 0.198, 0.4451, 0.5128], ["Al", 0.3948, 0.4937, 0.5758], ["La", 0.9991, 0.0176, 0.9513], ["Al", 0.7848, 0.8992, 0.7459], ["La", 0.4192, 0.1575, 0.5659], ["O", 0.6441, 0.8091, 0.5574], ["O", 0.2863, 0.2005, 0.7993], ["La", 0.3369, 0.9759, 0.6582], ["O", 0.957, 0.9714, 0.6472], ["O", 0.5393, 0.5251, 0.5807], ["O", 0.2296, 0.3577, 0.8742], ["La", 0.1073, 0.8277, 0.5595], ["O", 0.6249, 0.1314, 0.9858], ["O", 0.1282, 0.6084, 0.4636], ["O", 0.6469, 0.2244, 0.7296], ["Al", 0.3689, 0.0933, 0.7764], ["Al", 0.6634, 0.1279, 0.5106], ["O", 0.1846, 0.9125, 0.8659], ["Al", 0.0782, 0.0527, 0.6348], ["O", 0.4361, 0.469, 0.8804], ["Al", 0.5377, 0.9104, 0.5596], ["Al", 0.7244, 0.9798, 0.9057], ["O", 0.1036, 0.8117, 0.7936], ["O", 0.4982, 0.9703, 0.6059]]}, "structure_after_r2scan": {"lattice_angstrom": [[11.814, 0.0, 0.0], [0.0, 11.814, 0.0], [0.0, 0.0, 33.753]], "sites_fractional": [["Ga", 0.0481, 0.0256, 0.434], ["Ga", 0.2529, 0.2557, 0.4259], ["Ga", 0.0267, 0.5047, 0.4361], ["Ga", 0.2098, 0.7307, 0.4473], ["Ga", 0.5191, 0.007, 0.4349], ["Ga", 0.7149, 0.2278, 0.4301], ["Ga", 0.4573, 0.4371, 0.4416], ["Ga", 0.7498, 0.787, 0.4449], ["As", 0.1242, 0.3781, 0.3892], ["Sb", 0.3839, 0.1209, 0.3891], ["As", 0.1286, 0.8681, 0.3955], ["Sb", 0.3746, 0.6243, 0.4045], ["As", 0.6064, 0.366, 0.3915], ["Sb", 0.8809, 0.1233, 0.3953], ["As", 0.6318, 0.8778, 0.3937], ["Sb", 0.8712, 0.63, 0.3991], ["Ga", 0.0066, 0.2491, 0.3489], ["Ga", 0.2405, 0.9958, 0.3503], ["Ga", 0.0053, 0.7475, 0.3515], ["Ga", 0.2483, 0.5096, 0.3515], ["Ga", 0.5073, 0.2462, 0.3456], ["Ga", 0.7457, 0.0007, 0.35], ["Ga", 0.5072, 0.7454, 0.3536], ["Ga", 0.7388, 0.5005, 0.3527], ["As", 0.125, 0.125, 0.3062], ["Sb", 0.375, 0.375, 0.3062], ["As", 0.125, 0.625, 0.3062], ["Sb", 0.375, 0.875, 0.3062], ["As", 0.625, 0.125, 0.3062], ["Sb", 0.875, 0.375, 0.3062], ["As", 0.625, 0.625, 0.3062], ["Sb", 0.875, 0.875, 0.3062], ["Ga", 0.0087, 0.0, 0.2625], ["Ga", 0.2413, 0.25, 0.2625], ["Ga", 0.0087, 0.5, 0.2625], ["Ga", 0.2413, 0.75, 0.2625], ["Ga", 0.5087, 0.0, 0.2625], ["Ga", 0.7413, 0.25, 0.2625], ["Ga", 0.5087, 0.5, 0.2625], ["Ga", 0.7413, 0.75, 0.2625], ["As", 0.125, 0.375, 0.2187], ["Sb", 0.375, 0.125, 0.2187], ["As", 0.125, 0.875, 0.2187], ["Sb", 0.375, 0.625, 0.2187], ["As", 0.625, 0.375, 0.2187], ["Sb", 0.875, 0.125, 0.2187], ["As", 0.625, 0.875, 0.2187], ["Sb", 0.875, 0.625, 0.2187], ["Ga", 0.0087, 0.25, 0.175], ["Ga", 0.2413, 0.0, 0.175], ["Ga", 0.0087, 0.75, 0.175], ["Ga", 0.2413, 0.5, 0.175], ["Ga", 0.5087, 0.25, 0.175], ["Ga", 0.7413, 0.0, 0.175], ["Ga", 0.5087, 0.75, 0.175], ["Ga", 0.7413, 0.5, 0.175], ["As", 0.125, 0.125, 0.1312], ["Sb", 0.375, 0.375, 0.1312], ["As", 0.125, 0.625, 0.1312], ["Sb", 0.375, 0.875, 0.1312], ["As", 0.625, 0.125, 0.1312], ["Sb", 0.875, 0.375, 0.1312], ["As", 0.625, 0.625, 0.1312], ["Sb", 0.875, 0.875, 0.1312], ["Ga", 0.0116, 0.0002, 0.0882], ["Ga", 0.2345, 0.2563, 0.085], ["Ga", 0.0101, 0.5022, 0.0877], ["Ga", 0.2443, 0.7441, 0.0893], ["Ga", 0.5021, 0.006, 0.085], ["Ga", 0.7396, 0.2505, 0.0881], ["Ga", 0.5073, 0.5033, 0.0872], ["Ga", 0.7386, 0.7523, 0.0869], ["As", 0.1208, 0.3882, 0.039], ["Sb", 0.3623, 0.1316, 0.0388], ["As", 0.1314, 0.8708, 0.0473], ["Sb", 0.375, 0.6282, 0.0417], ["As", 0.6286, 0.3829, 0.0445], ["Sb", 0.8779, 0.1274, 0.0445], ["As", 0.6201, 0.8735, 0.0422], ["Sb", 0.8832, 0.6335, 0.0454], ["Ga", 0.9684, 0.2924, 0.0003], ["Ga", 0.2628, 0.9591, 0.9992], ["Ga", 0.032, 0.7398, 0.0014], ["Ga", 0.2276, 0.5291, 0.9941], ["Ga", 0.5237, 0.2468, 0.0023], ["Ga", 0.7227, 0.0164, 0.0036], ["Ga", 0.474, 0.7848, 0.9974], ["Ga", 0.7658, 0.4993, 0.0021], ["O", 0.816, 0.6127, 0.8647], ["La", 0.9212, 0.2813, 0.5246], ["O", 0.709, 0.5666, 0.7008], ["O", 0.9917, 0.5943, 0.8024], ["La", 0.7374, 0.2529, 0.9386], ["Al", 0.9603, 0.601, 0.8535], ["O", 0.7524, 0.4565, 0.5331], ["O", 0.2614, 0.2841, 0.6829], ["O", 0.59, 0.894, 0.917], ["La", 0.7944, 0.8188, 0.597], ["O", 0.8892, 0.3576, 0.7482], ["La", 0.4706, 0.0624, 0.9323], ["O", 0.3348, 0.5263, 0.6202], ["O", 0.3139, 0.9498, 0.8003], ["O", 0.0145, 0.6702, 0.7239], ["Al", 0.8941, 0.9707, 0.5087], ["O", 0.6917, 0.4159, 0.9096], ["Al", 0.1825, 0.9054, 0.7758], ["Al", 0.1557, 0.1089, 0.5003], ["La", 0.5349, 0.5086, 0.9361], ["O", 0.7652, 0.3107, 0.4723], ["Al", 0.6302, 0.1094, 0.7673], ["O", 0.1046, 0.2099, 0.7395], ["O", 0.6449, 0.9615, 0.7531], ["La", 0.908, 0.17, 0.7543], ["O", 0.0466, 0.1875, 0.6225], ["Al", 0.7505, 0.6917, 0.6776], ["O", 0.9237, 0.6766, 0.5611], ["O", 0.3769, 0.0649, 0.8756], ["O", 0.1176, 0.2369, 0.5216], ["Al", 0.2854, 0.4609, 0.8981], ["Al", 0.2085, 0.1642, 0.7063], ["La", 0.0624, 0.8001, 0.6769], ["O", 0.226, 0.8551, 0.7288], ["O", 0.3772, 0.4457, 0.8008], ["O", 0.0495, 0.2546, 0.8149], ["Al", 0.505, 0.7768, 0.9048], ["Al", 0.1403, 0.1676, 0.7888], ["O", 0.4374, 0.4449, 0.7135], ["O", 0.2973, 0.4812, 0.9488], ["O", 0.5193, 0.2827, 0.9489], ["O", 0.8247, 0.2504, 0.8715], ["O", 0.9164, 0.3948, 0.6591], ["O", 0.3855, 0.8181, 0.8756], ["Al", 0.9886, 0.7169, 0.7724], ["La", 0.8164, 0.7169, 0.921], ["O", 0.3342, 0.0973, 0.7257], ["O", 0.1581, 0.0499, 0.6782], ["O", 0.9356, 0.9131, 0.5544], ["Al", 0.5784, 0.8984, 0.7103], ["O", 0.499, 0.1202, 0.7904], ["La", 0.2043, 0.3235, 0.6194], ["O", 0.2007, 0.4675, 0.7518], ["O", 0.6152, 0.2549, 0.5292], ["O", 0.5924, 0.3898, 0.6556], ["O", 0.2178, 0.814, 0.4936], ["O", 0.6235, 0.1155, 0.4575], ["O", 0.6881, 0.6809, 0.4791], ["La", 0.9852, 0.9092, 0.8431], ["Al", 0.5952, 0.0407, 0.6334], ["O", 0.1651, 0.1352, 0.448], ["O", 0.4698, 0.7095, 0.9499], ["La", 0.52, 0.5725, 0.6609], ["O", 0.7504, 0.1184, 0.8007], ["La", 0.0291, 0.2563, 0.8852], ["La", 0.7419, 0.3772, 0.7043], ["O", 0.3626, 0.6452, 0.7589], ["Al", 0.8424, 0.0305, 0.6687], ["O", 0.4561, 0.8182, 0.7074], ["O", 0.0936, 0.0257, 0.7865], ["O", 0.9899, 0.216, 0.9533], ["O", 0.9989, 0.0608, 0.8874], ["La", 0.5303, 0.6507, 0.5224], ["O", 0.087, 0.4354, 0.571], ["O", 0.6571, 0.698, 0.6372], ["La", 0.4239, 0.2794, 0.84], ["O", 0.3375, 0.1385, 0.6262], ["O", 0.4278, 0.9189, 0.4634], ["La", 0.4646, 0.2539, 0.6869], ["Al", 0.3356, 0.9054, 0.5023], ["Al", 0.9187, 0.2599, 0.6352], ["O", 0.0303, 0.0214, 0.4904], ["La", 0.1825, 0.7543, 0.912], ["O", 0.6613, 0.0967, 0.8882], ["O", 0.5728, 0.18, 0.6173], ["O", 0.0106, 0.7193, 0.8796], ["O", 0.1252, 0.6938, 0.6158], ["Al", 0.3318, 0.748, 0.7228], ["O", 0.8554, 0.9941, 0.7195], ["O", 0.3421, 0.5565, 0.5332], ["O", 0.8843, 0.712, 0.6535], ["O", 0.7826, 0.9998, 0.9526], ["O", 0.7045, 0.5941, 0.9651], ["O", 0.985, 0.4432, 0.4855], ["O", 0.8138, 0.8831, 0.8828], ["Al", 0.7122, 0.1767, 0.847], ["La", 0.8568, 0.603, 0.5041], ["O", 0.7074, 0.8116, 0.7069], ["O", 0.5361, 0.0169, 0.6808], ["O", 0.6197, 0.2895, 0.8364], ["O", 0.2807, 0.6953, 0.6768], ["La", 0.973, 0.5433, 0.6106], ["O", 0.9859, 0.4565, 0.865], ["O", 0.8708, 0.813, 0.7761], ["O", 0.8528, 0.179, 0.6726], ["Al", 0.6617, 0.3772, 0.5013], ["O", 0.2407, 0.583, 0.8701], ["Al", 0.2251, 0.6053, 0.641], ["O", 0.1391, 0.6489, 0.9765], ["La", 0.6585, 0.3488, 0.5926], ["O", 0.8078, 0.0931, 0.5145], ["Al", 0.3485, 0.494, 0.7513], ["O", 0.4052, 0.9176, 0.9801], ["O", 0.5504, 0.4609, 0.4845], ["O", 0.8507, 0.2922, 0.5901], ["O", 0.3488, 0.3405, 0.5694], ["O", 0.4151, 0.8336, 0.539], ["O", 0.557, 0.6574, 0.8797], ["O", 0.1282, 0.4998, 0.6556], ["O", 0.8492, 0.865, 0.4759], ["O", 0.9683, 0.8052, 0.9575], ["O", 0.1828, 0.9443, 0.9537], ["O", 0.164, 0.9405, 0.6096], ["Al", 0.3144, 0.9416, 0.8552], ["La", 0.0402, 0.4656, 0.717], ["La", 0.4128, 0.6198, 0.8348], ["La", 0.1447, 0.4445, 0.8178], ["O", 0.2724, 0.0351, 0.5206], ["O", 0.3304, 0.3541, 0.4601], ["La", 0.7627, 0.4321, 0.8494], ["O", 0.7327, 0.9875, 0.6366], ["O", 0.568, 0.0285, 0.534], ["O", 0.8465, 0.3776, 0.9817], ["La", 0.1944, 0.4379, 0.5119], ["Al", 0.3927, 0.4831, 0.5745], ["La", 0.9951, 0.0085, 0.9505], ["Al", 0.7805, 0.8881, 0.7451], ["La", 0.4193, 0.1481, 0.5665], ["O", 0.6392, 0.7968, 0.5564], ["O", 0.2818, 0.1858, 0.7994], ["La", 0.338, 0.9635, 0.6582], ["O", 0.9592, 0.9626, 0.6463], ["O", 0.5367, 0.5142, 0.5795], ["O", 0.2211, 0.3446, 0.875], ["La", 0.1049, 0.8213, 0.5591], ["O", 0.6204, 0.125, 0.9864], ["O", 0.1262, 0.6045, 0.4624], ["O", 0.6415, 0.2148, 0.7303], ["Al", 0.3653, 0.0789, 0.7768], ["Al", 0.661, 0.1191, 0.5095], ["O", 0.1757, 0.8998, 0.8665], ["Al", 0.0802, 0.0443, 0.6338], ["O", 0.4276, 0.4542, 0.8806], ["Al", 0.5351, 0.9006, 0.5583], ["Al", 0.7165, 0.9676, 0.9064], ["O", 0.096, 0.7992, 0.7936], ["O", 0.4979, 0.9588, 0.6049]]}, "definitions": "The barrier for holes is the channel's valence edge less the insulator's, and that for electrons is the insulator's conduction edge less the channel's. By our own rule, the glass's valence edge passes over one filled level for every 20 anions, which in oxides usually puts it 0.2 to 0.7 eV under the highest, and with nitrogen can put it further. Its conduction edge passes over up to as many empty levels that are spread over fewer than ten atoms.", "run_times": ["r²SCAN and HSE06 on the channel's crystal in our DFT code (8 atoms): 91 s on 16 vCPUs (AMD EPYC).", "melt, quench and vibrations of the glass with PET-MAD, 6 runs (105 atoms): 854 to 948 s each on 4 vCPUs (Intel Xeon).", "r²SCAN relaxation of the glass in our DFT code, 6 runs (105 atoms): 147 to 746 s each on 16 vCPUs (AMD EPYC, Intel Xeon).", "levels of the glass in our DFT code, once with HSE06 and twice with dielectric-dependent PBE0, 6 runs (105 atoms): 318 to 396 s each on 16 vCPUs (AMD EPYC, Intel Xeon).", "melt and quench of the insulator on the channel with PET-MAD, 10 runs (245 atoms): 863 to 1,622 s each on 16 vCPUs (AMD EPYC, Intel Xeon).", "r²SCAN relaxation of the stack in our DFT code, 10 runs (245 atoms): 279 to 621 s each on 16 vCPUs (AMD EPYC, Intel Xeon)."]}